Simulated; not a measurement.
{"formula": "Cu3PO4", "space_group": "P-3m1", "property": "quasiparticle band gap", "method": {"name": "G₀W₀ from r²SCAN with the DFT code's correction for the incomplete basis, without phonons or spin–orbit coupling, but for the values that name the coupling", "program": "The DFT code, with the basis correction from", "known_error": "In our tests on 40 compounds of Cu, G₀W₀ from r²SCAN with the basis correction and the self-energy's diagonal alone missed 26 measured band gaps by 0.3 eV on average (by 14% in the median) and by 0.8 at worst, and was too wide in 6 and too narrow in 20. It lay from 0.19 eV below to 0.78 eV above the 14 measured optical gaps, which excitons can lower, and differed from them by 7% in the median. Spin–orbit coupling was included in those tests."}, "notes": ["For the gap with spin–orbit coupling, each band edge is moved as the coupling moves it in r²SCAN.", "Excitons absorb light below this gap: by some tens of meV in a covalent semiconductor, by up to several tenths of an eV in an oxide, and by 1 to 4 eV where molecular ions or separate groups, such as NO₂⁻ or VO₄³⁻, hold them.", "The remaining notes are on the crystal's structure and ground state.", "r²SCAN binds monovalent Cu in oxides too weakly against divalent Cu and the metal, by about 0.1 eV for each Cu atom in our test against measurement. So it makes Cu₂O unstable against CuO and Cu, though the real one is stable."], "structure": {"cell": {"a": 6.308, "c": 5.272}, "sites": [["Cu", "6i", 0.1332, 0.8668, 0.2343], ["P", "2d", "1/3", "2/3", 0.8076], ["O", "2d", "1/3", "2/3", 0.0991], ["O", "6i", 0.2018, 0.7982, 0.6999]], "relaxed_in": "r²SCAN", "starting_structure": "a calculated one from the Open Quantum Materials Database"}, "values": {"band_gap_eV": 2.02, "gap_type": "indirect", "valence_top_at": "M", "conduction_bottom_at": "Γ", "least_direct_gap_eV": 2.29, "least_direct_gap_at": "Γ", "numerical_error_eV": 0.25, "quasiparticle_weight_at_valence_top": 0.65, "quasiparticle_weight_at_conduction_bottom": 0.71, "gap_between_the_same_states_in_r²SCAN_eV": 0.73, "gap_between_the_same_states_with_bare_exchange_eV": 9.8, "band_gap_with_spin_orbit_eV": 2.01, "least_direct_gap_with_spin_orbit_eV": 2.25}, "ground_state": {"method": "r²SCAN", "program": "dft", "energy_above_hull_meV_per_atom": 98, "band_gap_eV": 0.73, "magnetic_order": "none"}, "notes_on_the_results": {"notes": ["On 72 k-points, with the screening and the empty bands cut off at 100 eV, G₀W₀'s gap is an unconverged 1.80 eV between the final edge states. Extrapolating the mesh, from 36 and 72 points, changes that by −0.01 eV. The DFT code's own correction for the incomplete basis, taken from two further runs on that finer mesh, one without it and one with it and with the program's own choice of bands and screening cutoff, changes it by +0.23 eV. The numerical error is about ±0.25 eV, mostly from the basis. The basis's share of that error isn't measured for this crystal, but is taken as 40% of the correction, and at least 0.25 eV.", "G₀W₀ more than doubles r²SCAN's gap, so it depends more than usual on that start. In our tests on 14 such crystals (with an extrapolated basis), a start from HSE06 gave 0.1 to 1.3 eV more, with a median of 0.45.", "The compact d levels of Cu converge very slowly with the basis in GW, so where they form a band edge, the gap rests on the DFT code's correction for that basis, and may be off by a few tenths of an eV.", "Spin–orbit coupling changes r²SCAN's gap by under 0.02 eV.", "As is usual, this G₀W₀ takes only the self-energy's diagonal, and linearises the quasiparticle equation. The weights Z are from the runs without the basis correction.", "The DFT code gives the quasiparticle levels and their correction for the basis, and our own scripts extrapolate them in k-points and interpolate them onto a denser mesh of k-points."]}, "run_times": {"this_property": ["G₀W₀@r²SCAN quasiparticle energies with their ground state (16 atoms, 36 k-points, 499 bands, 100 eV screening cutoff): 32 s on 4 vCPUs (AMD EPYC).", "G₀W₀@r²SCAN quasiparticle energies with their ground state (16 atoms, 72 k-points, 499 bands, 100 eV screening cutoff): 21 s on 16 vCPUs (AMD EPYC).", "r²SCAN single point with band energies (16 atoms, 150 k-points, bands at 16 k-points): 10 s on 4 vCPUs (AMD EPYC).", "G₀W₀@r²SCAN quasiparticle energies without the basis correction, with their ground state (16 atoms, 72 k-points, 499 bands, 100 eV screening cutoff): 52 s on 4 vCPUs (Intel Xeon).", "G₀W₀@r²SCAN quasiparticle energies with the basis correction, with their ground state (16 atoms, 72 k-points, 349 bands, 100 eV screening cutoff): 62 s on 4 vCPUs (Intel Xeon).", "r²SCAN+SOC single point with band energies (16 atoms, 5×5×5 k-mesh, with a search for the band edges over many further k-points): 13 s on 16 vCPUs (AMD EPYC).", "Together these used 19 vCPU-minutes."]}}